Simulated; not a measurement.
{"formula": "Ni4RuPt3", "space_group": "C2/m", "property": "magnetocrystalline anisotropy and orbital moments", "method": {"name": "r²SCAN with spin–orbit coupling, in the projected form, by second variation, summed by tetrahedra, without the spins' canting", "program": "dft", "known_error": "On 20 ferromagnetic metals in our tests, given their measured structures and orders, it had the measured easy direction for 16 and the anisotropy constant within a factor of two for 10, but another order can reverse its sign. r²SCAN has no unique form for spins that can tilt. On 60 random magnets with small cells, in the DFT code but with smearing, older PAW data and coarser k-meshes, the spin–orbit part in its multicollinear form, which we trust less, differed from the projected form's by a median of 21%, and had the other sign for 6."}, "notes": ["The anisotropy field is 2K/M, the magnetic hardness is √(K/μ₀M²), and the bound on the energy product is for a coercivity as large as that field.", "With so heavy an element, second variation can be a third off a self-consistent result.", "The anisotropy is for 0 K, and includes the dipolar energy. We haven't tested the orbital moments against measurements.", "An element's sites are numbered as they come in the structure.", "The remaining notes are on the crystal's structure and ground state.", "The magnetic orders were compared without spin–orbit coupling, which is strong on Ru, and can change which is lowest.", "r²SCAN can give a metal moments that are too large, or that the real one lacks, and can choose the wrong order."], "values": {"anisotropy_constant_MJ_per_m3": 4.42, "anisotropy_energy_meV_per_magnetic_atom": 0.57, "easy_axis": "[1 0 0.72]", "hard_axis": "[−0.28 0 1]", "direction_is_clear_of_the_k_point_error": true, "anisotropy_field_T": 16, "magnetic_hardness_parameter": 3.43, "bound_on_the_energy_product_kJ_per_m3": 94, "spin_magnetisation_T": 0.69, "orbital_moments_μB": {"spins along [1 0 0.72]": {"Ni1": 0.05, "Ni2": 0.044, "Ru": 0.092, "Pt1": 0.079, "Pt2": 0.08}, "spins along b": {"Ni1": 0.02, "Ni2": 0.019, "Ru": 0.071, "Pt1": 0.107, "Pt2": 0.115}}}, "structure": {"cell": {"a": 8.132, "b": 3.798, "c": 7.599, "beta": 117.77}, "sites": [["Ni", "4i", 0.2503, 0, 0.8781], ["Ni", "4i", 0.2495, 0, 0.3713], ["Ru", "2a", 0, 0, 0], ["Pt", "2c", 0, 0, 0.5], ["Pt", "4i", 0.4984, 0, 0.754]], "relaxed_in": "r²SCAN", "starting_structure": "a calculated one from the Alexandria database"}, "ground_state": {"method": "r²SCAN", "program": "dft", "energy_above_hull_meV_per_atom": 67, "magnetic_order": "ferromagnetic"}, "notes_on_the_results": {"notes": ["Spin–orbit coupling is added to the collinear state by second variation. In r²SCAN the spin moments within atomic spheres are Ni1 0.90, Ni2 0.97, Ru 1.57, Pt1 0.32, Pt2 0.37 μB. The magnetic atoms are taken to be those of Ni1, Ni2 and Ru.", "The easiest direction is [1 0 0.72]. Spins along b cost 0.57 meV per magnetic atom more, and along [−0.28 0 1], the hardest, 0.65. The barrier between the first two is K = 4.42 MJ/m³, to within about 0.18 from the k-points and how they are summed.", "In meV per magnetic atom, the energy along b less that along [1 0 0.72] is made of +0.62 from spin–orbit coupling in second variation with smearing, −0.05 from removing the smearing and +0.00 from the dipolar fields between the atoms (without a sample's shape). Half the change in each element's spin–orbit energy is Ni +0.06, Ru +0.45, Pt +0.10. That splits what two elements cause together equally between them, and would add up to the first part if second order were exact.", "Orbital moments are means over a site's atoms, projected on orthogonalised (Löwdin) atomic orbitals, in second variation, and positive where parallel to the atom's spin.", "The dipolar part is summed over the spin density of the run without spin–orbit coupling. It leaves out each atom's field on itself, taking an atom to be all the points that lie nearest to it.", "In its projected form, r²SCAN sees the spin density only along the direction that is being tested, so a tilt of the spins away from that direction has no exchange field. Symmetry lets the spins cant when they lie along some of these directions. The projected form leaves out the energy of that canting, which can exceed the whole anisotropy, and reverse its sign.", "The finest k-mesh has 12,150 points. The directions' energies are summed on it by tetrahedra, which have no smearing but converge more slowly with the k-mesh. The density, the spin and orbital moments and the elements' shares have a Gaussian smearing of 0.1 eV. The PAW data and the cutoff, of 627 eV, are the defaults of the DFT code."]}, "run_times": {"this_property": ["r²SCAN single point (8 atoms, 450 k-points, spin-polarised): 32 s on 8 vCPUs (Intel Xeon).", "NumPy and SciPy, dipolar sum over the spin density: 2 s on 8 vCPUs (Intel Xeon).", "r²SCAN single point with force-theorem magnetic anisotropy, continued from the converged state, 2 runs (8 atoms, 450 k-points, spin-polarised): 5.4 min (3,600-point k-mesh for the non-self-consistent bands) and 22 min (12,150-point k-mesh for the non-self-consistent bands) on 8 vCPUs (Intel Xeon).", "Together these used 3.7 vCPU-hours."]}}